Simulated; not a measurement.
{"formula": "Cm5O4(SeO3)2Br3", "space_group": "C2/m", "property": "relaxed structure and formation energy", "method": {"name": "r²SCAN", "program": "dft", "known_error": "On compounds of Pa to Cm in our tests, with or without rVV10, it missed over 50 measured formation enthalpies by 0.07 to 0.08 eV per atom and 147 volumes by 2.2% on average."}, "notes": ["DFT took every step of the relaxation. No distortion of lower symmetry was looked for, except any that an order of spins or orbitals brings, so the crystal may be unstable against one.", "The values with spin–orbit coupling rest on a further run, with no atom moved and the spins started along c. All the others leave it out. With Pa to Cm we haven't tested the coupling's effect on the formation energy against measurement, and it can differ much between functionals and between programs.", "The hull is built from a list of measured and predicted phases of these elements, in the same method. Most of those were relaxed by a learned potential and then loosely by DFT, which in a few left the potential's cell as it was.", "In our tests the cohesive energies of Th to Cm missed by up to 1 eV per atom.", "The density takes Cm's mass number as 247.", "A label such as Cm1 counts that element's sites, in the structure's order.", "Our list of phases has no other structure of this formula, so none was compared.", "Nearly all the compounds of Cm from which the hull is built are copies of like elements' compounds, so a missing competing phase is likelier than usual.", "Curium has no stable isotope, so this crystal is radioactive.", "Its gap is called direct or indirect in the zone of the magnetic cell, which is twice as large as the crystal's primitive cell and folds its bands.", "The gap in r²SCAN is typically 20 to 30% too narrow, by our tests.", "With spin–orbit coupling a gap in r²SCAN is usually too narrow, so it needn't be nearer the real one than the gap without.", "r²SCAN can choose the wrong magnetic order, or give one to a crystal that really has none."], "caution": "Some of these results are doubtful; see the notes after them.", "structure": {"cell": {"a": 12.686, "b": 5.569, "c": 10.213, "beta": 92.23}, "sites": [["Cm", "2a", 0, 0, 0], ["Cm", "4i", 0.2931, 0, 0.1044], ["Cm", "4i", 0.3892, 0, 0.7649], ["Se", "4i", 0.0809, 0, 0.6954], ["Br", "2d", 0, 0.5, 0.5], ["Br", "4i", 0.181, 0, 0.3649], ["O", "4i", 0.2088, 0, 0.7412], ["O", "8j", 0.0442, 0.2341, 0.7975], ["O", "8j", 0.1476, 0.2543, 0.059]], "relaxed_in": "r²SCAN", "before_relaxation": {"source": "a guess, made by putting other elements into another crystal's structure, with its cell estimated from like compounds, by learned potentials and a fit to DFT's volumes", "space_group": "C2/m", "cell": {"a": 12.634, "b": 5.622, "c": 10.275, "beta": 92.29}, "sites": [["Cm", "2a", 0, 0, 0], ["Cm", "4i", 0.2912, 0, 0.102], ["Cm", "4i", 0.3928, 0, 0.7703], ["Se", "4i", 0.0836, 0, 0.6951], ["Br", "2d", 0, 0.5, 0.5], ["Br", "4i", 0.1804, 0, 0.3629], ["O", "4i", 0.2137, 0, 0.7446], ["O", "8j", 0.0461, 0.2354, 0.7994], ["O", "8j", 0.1462, 0.2538, 0.0574]]}}, "values": {"formation_energy_eV_per_atom": -2.583, "energy_above_hull_meV_per_atom": 0, "cohesive_energy_eV_per_atom": 5.4, "band_gap_eV": 3.1, "gap_is_direct": true, "least_direct_gap_eV": 3.1, "density_g_per_cm3": 8.26, "volume_Å3_per_atom": 18.02, "magnetic_order": "antiferromagnetic", "kind_of_order_is_decided_in_this_method": false, "net_moment_μB_per_formula_unit": 0.0, "formation_energy_with_spin_orbit_eV_per_atom": -2.56, "band_gap_with_spin_orbit_eV": 2.67, "dimensions_of_bonding": 3, "is_polar": false, "nearest_neighbours_Å": {"Se–O": 1.67, "Cm–O": 2.29, "Cm–Br": 3.07}, "neighbours": {"Cm1": "8 O (4 at 2.41 and 4 at 2.53 Å) [CmO₈ cube]", "Cm2": "8 O (4 at 2.31 to 2.36, 2 at 2.70 and 2 at 3.20 Å) and 1 Br at 3.07 Å [1 more O at 3.82 Å]", "Cm3": "5 O (1 at 2.29, 2 at 2.32 and 2 at 2.47 Å) and 3 Br (1 at 3.10 and 2 at 3.20 Å) [CmO₅Br₃ square antiprism]", "Se": "3 O (1 at 1.67 and 2 at 1.74 Å) [SeO₃ trigonal pyramid]", "Br1": "2 Cm at 3.10 Å (180° apart)", "Br2": "3 Cm (1 at 3.07 and 2 at 3.20 Å)", "O1": "1 Se at 1.67 Å and 3 Cm (1 at 2.29 and 2 at 3.20 Å)", "O2": "1 Se at 1.74 Å and 3 Cm (1 at 2.47, 1 at 2.53 and 1 at 2.70 Å)", "O3": "4 Cm at 2.31 to 2.41 Å"}, "shortest_distances_of_other_pairs_Å": {"Cm–Cm": 3.65}, "lowest_mixture_of_other_formulas": [{"formula": "Cm2(SeO3)3", "space_group": "Pnma", "share_of_atoms": 0.467, "formation_energy_eV_per_atom": -1.919, "structure_is_by_analogy": true}, {"formula": "CmOBr", "space_group": "P4/nmm", "share_of_atoms": 0.4, "formation_energy_eV_per_atom": -3.057, "structure_is_by_analogy": true}, {"formula": "Cm3O4Br", "space_group": "Cmcm", "share_of_atoms": 0.133, "formation_energy_eV_per_atom": -3.345, "structure_is_by_analogy": true}], "energy_above_that_mixture_meV_per_atom": -19}, "notes_on_the_results": {"notes": ["Through its 8 O, Cm1 shares edges with 10 Cm and 2 Se. Through its 1 Br and 8 O, Cm2 shares faces with 2 Cm, edges with 7 Cm and 2 Se, and corners with 2 Cm. Through its 3 Br and 5 O, Cm3 shares faces with 2 Cm, edges with 4 Cm, and corners with 3 Cm and 3 Se. Through its 3 O, Se shares edges with 3 Cm, and corners with 3 Cm.", "The formation energy is relative to antiferromagnetic distorted double hcp Cm, trigonal Se, solid Br₂ and O₂ molecules.", "The relaxed crystal is itself among the listed phases, one built by analogy with a form of Gd₅Se₂Br₃O₁₀.", "The magnetic order is undecided, since the lowest states are too close to rank with confidence.", "The gap depends on the order: in r²SCAN and on the same k-points, another state, with a net moment of 7.0 μB per formula unit, has a gap that is 0.16 eV narrower.", "Its band edges weren't searched for again with spin–orbit coupling, so its gap with that may be too wide."]}, "run_times": {"relaxation_and_ground_state": ["r²SCAN single point, 12 runs (20 atoms, spin-polarised): from 70 s to 2.6 min (both of those: 30 k-points, light settings) on 4 vCPUs (Intel Xeon), summing to 23 min.", "r²SCAN single point, 26 runs (spin-polarised): from 15 s (40 atoms, 16 k-points, light settings) to 2.7 min (20 atoms, 120 k-points) on 16 vCPUs, summing to 21 min.", "r²SCAN relaxation (20 atoms, 30 k-points, spin-polarised, 7 steps): 2.0 min on 16 vCPUs (Intel Xeon).", "r²SCAN single point with band energies, 3 runs (40 atoms, spin-polarised): from 58 s (12 k-points, bands at 10 k-points) to 3.7 min (60 k-points, bands at 45 k-points) on 16 vCPUs (Intel Xeon), summing to 7.6 min.", "r²SCAN+SOC single point with band energies (40 atoms, 12 k-points, bands at 10 k-points): 18 min on 16 vCPUs (Intel Xeon).", "Together these used 14 vCPU-hours."]}}